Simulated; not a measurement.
{"formula": "AgCuMgF6", "space_group": "P-31c", "property": "electronic permittivity and Born charges", "method": {"name": "HSE06 perturbation theory, with the ions held, on the structure from r²SCAN, in its magnetic order", "program": "dft", "known_error": "In our tests of HSE06 on 15 magnetic insulators, beside four in which it gave no value or didn't finish, the electronic permittivity was typically 6% from the measured one, and no crystal's mean error was much over 10%, except in two compounds of Eu, whose values were 20 and 51% too high."}, "notes": ["The indices and the reflectance, at normal incidence, hold well below the gap and above the vibrations, and the polarisability is by Clausius and Mossotti's relation. A single permittivity is a mean over directions, and the single index and the reflectance follow from the mean electronic permittivity. The principal indices are listed lowest first, and the birefringence is their spread.", "Tensors have x along a and y in the plane of a and b, and a Born tensor is that of the atom at its site's listed position, with a row for each direction of the field.", "The structure's stability wasn't tested in HSE06.", "The remaining notes are on the crystal's structure and ground state.", "r²SCAN can choose the wrong magnetic order, or give one to a crystal that really has none."], "caution": "Some of these results are doubtful; see the notes after them.", "structure": {"cell": {"a": 5.161, "c": 9.899}, "sites": [["Ag", "2b", 0, 0, 0], ["Cu", "2c", "1/3", "2/3", 0.25], ["Mg", "2d", "2/3", "1/3", 0.25], ["F", "12i", 0.0098, 0.3678, 0.1436]], "relaxed_in": "r²SCAN", "starting_structure": "a calculated one from the Alexandria database"}, "values": {"electronic_permittivity": 5.8, "refractive_index": 2.41, "principal_refractive_indices": [2.33, 2.33, 2.56], "birefringence": 0.23, "reflectance_below_the_gap": 0.171, "electronic_polarisability_Å3_per_formula_unit": 16.8, "electronic_permittivity_tensor": [[5.43, 0, 0], [0, 5.43, 0], [0, 0, 6.56]], "born_charges_e": [{"site": "Ag", "mean": 1.18, "tensor": [[1.19, -0.61, 0], [0.61, 1.19, 0], [0, 0, 1.16]]}, {"site": "Cu", "mean": 2.49, "tensor": [[2.75, 0, 0], [0, 2.75, 0], [0, 0, 1.98]]}, {"site": "Mg", "mean": 2.0, "tensor": [[2.5, 0, 0], [0, 2.5, 0], [0, 0, 1.0]]}, {"site": "F", "mean": -0.95, "tensor": [[-1.12, -0.41, -0.14], [-0.77, -1.03, -0.23], [-0.53, -0.42, -0.69]]}]}, "ground_state": {"method": "r²SCAN", "program": "dft", "energy_above_hull_meV_per_atom": 26, "magnetic_order": "antiferromagnetic", "kind_of_order_is_decided_in_this_method": false}, "notes_on_the_results": {"notes": ["Where the gap without exact exchange is narrow or closed, as it is here, HSE06's electronic permittivity can be far off.", "The remaining notes are on the crystal's structure and ground state.", "The magnetic order is undecided, since the lowest states are too close to rank with confidence.", "The gap depends on the order: in r²SCAN and on the same k-points, another state, with a net moment of 2.0 μB per formula unit, has a gap that is 0.14 eV narrower.", "Without a U, the gap in r²SCAN of a compound with moments on an open d shell can be several times too narrow."]}, "run_times": {"this_property": ["HSE06 single point (18 atoms, 48 k-points, spin-polarised): 39 s on 16 vCPUs (AMD EPYC).", "HSE06 DFPT permittivity and Born charges with their ground state (18 atoms, 48 k-points, further k-points of its own for the field's response, spin-polarised): 16 min on 32 vCPUs (Intel Xeon).", "Together these used 8.6 vCPU-hours."]}}